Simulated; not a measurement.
{"formula": "Nb21S8", "space_group": "I4/m", "property": "orbital make-up of the electronic states", "method": {"name": "r²SCAN, with Löwdin's projections of the states", "program": "our DFT code", "known_error": "In our tests on 61 crystals, our DFT code and VASP agreed within 0.05 eV on a centre and 1 point on a share nine times in ten, but another choice of orbitals often changes a share by 10 to 60% of itself, and typically moves a centre by 0.1 eV, or by 0.3 for an early metal's d and 0.7 for a metal's p."}, "notes": ["Our DFT code projects the states on free atoms' orbitals, made orthogonal by Löwdin's method, and our own script averages over energy, so counts and shares are approximate.", "A shell's centre is the mean energy of the middle 80% of its filled states, over all its element's atoms, and its marks are the means around their 10% and 90% points. Its count includes its share of the bonds, so a formally empty shell has one too.", "Energies are from the Fermi level, and states are counted down to −17 eV. A shell may have gaps between its marks, so its centre is a mean and needn't be a level. Weight in a distant band can pull a mark far out, and the centre too.", "Densities of states are of both spins, and are converged to about 5%, except beside narrow peaks and in dips. Those at the Fermi level are averaged over about 0.1 eV, so beside a steep edge they take in its tail.", "The rest of the states lies in shells that aren't named, such as most elements' outer s, or in no orbital, as between the atoms. Most metals' empty p shells aren't projected on, so their neighbours' counts and shares take in part of that weight."], "structure": {"cell": {"a": 16.839, "c": 3.369}, "sites": [["Nb", "2a", 0, 0, 0], ["Nb", "8h", 0.0198, 0.2775, 0], ["Nb", "8h", 0.0816, 0.5497, 0], ["Nb", "8h", 0.1852, 0.3838, 0], ["Nb", "8h", 0.1908, 0.8015, 0], ["Nb", "8h", 0.3656, 0.4516, 0], ["S", "8h", 0.0643, 0.1371, 0], ["S", "8h", 0.213, 0.6356, 0]], "relaxed_in": "r²SCAN", "starting_structure": "a calculated one from the Materials Project"}, "values": {"filled_shells": {"Nb 4d": {"electrons_per_atom": 4.3, "centre_eV": -2.42, "lower_mark_eV": -6.6, "upper_mark_eV": -0.6}, "S 3p": {"electrons_per_atom": 4.3, "centre_eV": -6.58, "lower_mark_eV": -7.9, "upper_mark_eV": -4.2}}, "states_at_the_fermi_level_per_eV_per_atom": 0.57, "mean_states_per_eV_per_atom_in_ranges_from_the_fermi_level": {"−1.5 to 0 eV": 0.73, "−0.3 to 0 eV": 0.56, "0 to 0.3 eV": 0.66, "0 to 1.5 eV": 0.66}, "shares_at_the_fermi_level_percent": {"Nb 4d": 89, "S 3p": 4, "the rest": 7}, "states_at_the_fermi_level_per_eV_per_atom_of_its_element": {"Nb 4d": 0.7, "S 3p": 0.077}}, "ground_state": {"method": "r²SCAN", "program": "our DFT code", "energy_above_hull_meV_per_atom": 7, "magnetic_order": "none"}, "notes_on_the_results": {"notes": ["Within 1.5 eV of the Fermi level the density of states, per eV and atom and averaged over about 0.1 eV, is highest (1.05) at −1.25 eV. Within 1.5 eV of the Fermi level it is lowest (0.41) at −0.40 eV."]}, "run_times": {"this_property": ["Our DFT code, r²SCAN single point with density of states (29 atoms, 11×11×11 k-mesh, 20×20×20 k-mesh for the density of states): 7.4 min on 16 vCPUs (AMD EPYC)."]}}